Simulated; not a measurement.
{"formula": "Co2NiGa", "space_group": "Cmcm", "property": "electric field gradients and quadrupole couplings", "method": {"name": "r²SCAN", "program": "our DFT code", "known_error": "In our tests on 74 crystals, none a known magnet or with a U, 83 quadrupole couplings lay typically 10% from the measured ones, but small ones can be far off, and in four salts with nearly degenerate d orbitals Fe's Mössbauer splittings were mostly 1.6 to 3 times too large."}, "notes": ["The gradients are for atoms at rest. Vzz is the tensor's principal value of largest size. A coupling is the size of eQVzz/h, for the isotope's tabulated quadrupole moment Q (Stone, IAEA, INDC(NDS)-0833, 2021).", "The gradient at Ni is less sure than the known error says. In our repeats of gradients over 0.3 × 10²¹ V/m² that passed our other checks, our DFT code's and VASP's sizes differed by over a quarter at 17 of 48 sites of Ni and 12 of 44 of Ir, against 4% of all others.", "The gradients are those of the magnetic state, whose order, uneven filling of the orbitals or slight distortion can give a site a gradient or an asymmetry that the structure's symmetry forbids. Where it makes a site's atoms differ, the largest is given. An NQR line leaves out the hyperfine field of that order, which would split it.", "The remaining notes are on the crystal's structure and ground state.", "r²SCAN puts the magnetic metals Cr, Fe and Co too low in energy beside many of their compounds, so one that has been made can seem unstable, most of all where that element is among its competing phases.", "r²SCAN can give a metal moments that are too large, or that the real one lacks, and can choose the wrong order."], "caution": "Some of these results are doubtful; see the notes after them.", "structure": {"cell": {"a": 4.886, "b": 9.06, "c": 4.113}, "sites": [["Co", "8g", 0.2491, 0.0694, 0.25], ["Ni", "4c", 0, 0.3264, 0.25], ["Ga", "4c", 0, 0.819, 0.25]], "relaxed_in": "r²SCAN", "starting_structure": "a calculated one from the Open Quantum Materials Database"}, "values": {"sites": {"Co": {"Vzz_1e21_V_per_m2": -3.03, "asymmetry": 0.21, "isotope": "59Co", "quadrupole_coupling_size_MHz": 30.8, "highest_NQR_line_MHz": 6.57}, "Ni": {"Vzz_1e21_V_per_m2": -1.71, "asymmetry": 0.34, "isotope": "61Ni", "quadrupole_coupling_size_MHz": 6.68, "highest_NQR_line_MHz": 3.41}, "Ga": {"Vzz_1e21_V_per_m2": -1.02, "asymmetry": 1.0, "isotope": "69Ga", "quadrupole_coupling_size_MHz": 4.21, "highest_NQR_line_MHz": 2.43}}}, "ground_state": {"method": "r²SCAN", "program": "our DFT code", "energy_above_hull_meV_per_atom": 84, "magnetic_order": "antiferromagnetic"}, "notes_on_the_results": {"notes": ["By Löwdin's projections, Ga's p orbital along the axis of Vzz holds 0.97 electrons, and the two across it 0.92 each on average. These counts move charge from anions to cations, so they compare only between sites with like neighbours, and to about 0.03 electron. In our tests an imbalance of under 0.2 electron followed the gradient poorly.", "At Co and Ni, a coarser mesh of k-points may change the gradient by up to a quarter, or by 0.04 × 10²¹ V/m² where it is small.", "Where the asymmetry is near 1, Vzz's sign and axis say little."]}, "run_times": {"this_property": ["Our DFT code, r²SCAN single point with electric field gradients, 2 runs (16 atoms, spin-polarised): 63 s (504 k-points) and 2.0 min (990 k-points) on 16 vCPUs (Intel Xeon).", "Our DFT code, r²SCAN single point (16 atoms, 504 k-points, spin-polarised): 99 s on 16 vCPUs (Intel Xeon).", "Together these used 75 vCPU-minutes."]}}